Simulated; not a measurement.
{"formula": "BaAs2", "space_group": "Pc", "property": "quasiparticle band gap", "method": {"name": "G₀W₀ from r²SCAN, without phonons or spin–orbit coupling, but for the values that name the coupling", "program": "dft", "known_error": "In our tests on 44 semiconductors without heavy atoms, none an oxide, G₀W₀ from r²SCAN missed the measured band gap by 0.15 eV on average, and was more often too wide."}, "notes": ["For the gap with spin–orbit coupling, each band edge is moved as the coupling moves it in r²SCAN.", "The DFT code gives the quasiparticle levels, and our own scripts extrapolate them in plane waves and k-points and interpolate them onto a denser mesh of k-points.", "Coordinates of k are in the reciprocal axes of the conventional cell."], "caution": "Some of these results are doubtful; see the notes after them.", "values": {"band_gap_eV": 0.92, "gap_type": "indirect, but nearly direct", "valence_top_at": "near k = (0.38, 0, −0.12)", "conduction_bottom_at": "Γ", "least_direct_gap_eV": 0.95, "least_direct_gap_at": "Γ", "numerical_error_eV": 0.06, "quasiparticle_weight_at_valence_top": 0.74, "quasiparticle_weight_at_conduction_bottom": 0.76, "gap_between_the_same_states_in_r²SCAN_eV": 0.54, "gap_between_the_same_states_with_bare_exchange_eV": 5.1, "band_gap_with_spin_orbit_eV": 0.92, "gap_type_with_spin_orbit": "direct, or nearly so", "valence_top_with_spin_orbit_at": "Γ", "least_direct_gap_with_spin_orbit_eV": 0.92}, "structure": {"cell": {"a": 6.58, "b": 12.606, "c": 8.099, "beta": 127.96}, "sites": [["Ba", "2a", 0, 0.0771, 0], ["Ba", "2a", 0.2791, 0.2741, 0.5697], ["Ba", "2a", 0.5516, 0.4163, 0.2027], ["As", "2a", 0.1051, 0.4885, 0.2394], ["As", "2a", 0.4305, 0.0777, 0.9055], ["As", "2a", 0.5727, 0.1083, 0.4622], ["As", "2a", 0.7189, 0.155, 0.2526], ["As", "2a", 0.8529, 0.3439, 1.0026], ["As", "2a", 0.898, 0.3467, 0.7138]], "relaxed_in": "r²SCAN+rVV10", "starting_structure": "a measured one from the Crystallography Open Database"}, "ground_state": {"method": "r²SCAN+rVV10", "program": "dft", "energy_above_hull_meV_per_atom": 0, "band_gap_eV": 0.52, "magnetic_order": "none"}, "notes_on_the_results": {"notes": ["G₀W₀ starts from r²SCAN without rVV10, whose gap on this structure is 0.54 eV.", "Other k-points, in another valley or along a flat band, lie so near an edge in energy that whether the gap is direct is too close to tell. Taken at face value, the valence band is 0.03 eV lower at Γ than at a point near k = (0.38, 0, −0.12).", "On 12 k-points, with the screening and the empty bands cut off at 100 eV, G₀W₀'s gap is an unconverged 0.84 eV. Extrapolating the mesh, from 6 and 12 points, changes that by +0.01 eV. Extrapolating the basis, by runs with harder PAW files and cutoffs of up to 260 eV on a coarser mesh, and by a remainder that is fitted to higher cutoffs in small cells, changes it by +0.07 eV. An edge lies between the mesh's points, where the correction is interpolated. The numerical error is about ±0.06 eV, mostly from the basis.", "Spin–orbit coupling changes r²SCAN's gap by under 0.02 eV."]}, "run_times": {"this_property": ["G₀W₀@r²SCAN quasiparticle energies with their ground state, 3 runs (18 atoms): from 66 s (6 k-points, 1,323 bands, 100 eV screening cutoff) to 2.2 min (12 k-points, 1,323 bands, 100 eV screening cutoff) on 16 vCPUs (Intel Xeon), summing to 4.4 min.", "G₀W₀@r²SCAN quasiparticle energies with their ground state, 2 runs (18 atoms, 2 k-points): 24 s (1,323 bands, 100 eV screening cutoff) and 73 s (1,414 bands, 105 eV screening cutoff) on 4 vCPUs (Intel Xeon).", "G₀W₀@r²SCAN quasiparticle energies with their ground state (18 atoms, 2 k-points, 5,163 bands, 260 eV screening cutoff): 74 s on 60 vCPUs (Intel Xeon).", "r²SCAN+rVV10 single point with band energies, 2 runs (18 atoms, 48 k-points): 19 s (bands at 2 k-points) and 20 s (bands at 7 k-points) on 16 vCPUs (Intel Xeon).", "r²SCAN single point (18 atoms, 18 k-points): 29 s on 4 vCPUs (AMD EPYC).", "r²SCAN single point (18 atoms, 80 k-points): 26 s on 16 vCPUs (AMD EPYC).", "r²SCAN single point with band energies, 2 runs (18 atoms, 48 k-points): 47 s (bands at 21 k-points) and 56 s (bands at 108 k-points) on 16 vCPUs (AMD EPYC).", "r²SCAN+SOC single point with band energies (18 atoms, 32 k-points, with a search for the band edges over many further k-points): 1.9 min on 16 vCPUs (Intel Xeon).", "r²SCAN single point with band energies (18 atoms, 48 k-points, bands at 1 k-point): 51 s on 4 vCPUs (Intel Xeon).", "Together these used 3.8 vCPU-hours."]}}